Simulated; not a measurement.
{"formula": "BaPdCuSi2", "space_group": "I-4m2", "property": "relaxed structure and formation energy", "method": {"name": "r²SCAN", "program": "dft", "known_error": "On alloys and other crystals with few anions or none in our tests, it missed measured formation enthalpies by 0.05 eV per atom and volumes by 1.5% on average. Its competing phases and elements may have used any of our builds. Put on one zero, their energies agreed within 0.13 meV per atom in nine of ten, but about one magnetic run in fifty ended in another state."}, "notes": ["DFT took every step of the relaxation. No distortion of lower symmetry was looked for, except any that an order of spins or orbitals brings, so the crystal may be unstable against one.", "The hull is built from a list of measured and predicted phases of these elements, in the same method. Most of those were relaxed by a learned potential and then loosely by DFT, which in a few left the potential's cell as it was.", "In our tests the cohesive energies of 22 transition metals missed by 0.4 eV per atom on average, and a compound carries its elements' errors in proportion.", "The states at the Fermi level are averaged over about 0.1 eV.", "The formation energy is relative to bcc Ba, fcc Pd (ferromagnetic in r²SCAN, unlike the real metal; the moments lower that metal by about 10 meV per Pd atom), fcc Cu and diamond Si.", "Our list of phases has no other structure of this formula, so none was compared."], "caution": "Some of these results are doubtful; see the notes after them.", "structure": {"cell": {"a": 4.397, "c": 10.089}, "sites": [["Ba", "2a", 0, 0, 0], ["Pd", "2c", 0, 0.5, 0.25], ["Cu", "2d", 0, 0.5, 0.75], ["Si", "4e", 0, 0, 0.368]], "relaxed_in": "r²SCAN", "before_relaxation": {"source": "a calculated one from the Alexandria database", "space_group": "I-4m2", "cell": {"a": 4.429, "c": 10.107}, "sites": [["Ba", "2a", 0, 0, 0], ["Pd", "2c", 0, 0.5, 0.25], ["Cu", "2d", 0, 0.5, 0.75], ["Si", "4e", 0, 0, 0.3705]]}}, "values": {"formation_energy_eV_per_atom": -0.443, "energy_above_hull_meV_per_atom": 119, "cohesive_energy_eV_per_atom": 4.32, "band_gap_eV": 0.0, "states_at_fermi_level_per_eV_per_atom": 0.51, "unenhanced_sommerfeld_coefficient_mJ_per_K2_per_mol_of_atoms": 1.21, "density_g_per_cm3": 6.19, "volume_Å3_per_atom": 19.51, "magnetic_order": "none", "dimensions_of_bonding": 3, "is_polar": false, "nearest_neighbours_Å": {"Cu–Si": 2.5, "Pd–Si": 2.5, "Ba–Pd": 3.35}, "neighbours": {"Ba": "4 Pd at 3.35 Å, 4 Cu at 3.35 Å and 8 Si at 3.38 Å [2 more Si at 3.71 Å]", "Pd": "4 Si at 2.50 Å, 4 Cu at 3.11 Å and 4 Ba at 3.35 Å", "Cu": "4 Si at 2.50 Å, 4 Pd at 3.11 Å and 4 Ba at 3.35 Å", "Si": "2 Pd at 2.50 Å, 2 Cu at 2.50 Å, 1 Si at 2.66 Å and 4 Ba at 3.38 Å [1 more Ba at 3.71 Å]"}, "lowest_mixture_of_other_formulas": [{"formula": "BaPd2Si2", "space_group": "C2/c", "share_of_atoms": 0.5, "formation_energy_eV_per_atom": -0.771, "structure_is_by_analogy": true}, {"formula": "BaCu9Si4", "space_group": "I4/mcm", "share_of_atoms": 0.246, "formation_energy_eV_per_atom": -0.218, "structure_is_from": "the Materials Project"}, {"formula": "Ba2CuSi3", "space_group": "Fddd", "share_of_atoms": 0.242, "formation_energy_eV_per_atom": -0.499, "structure_is_by_analogy": true}, {"formula": "Ba4Cu3Si20", "space_group": "Pm-3n", "share_of_atoms": 0.012, "formation_energy_eV_per_atom": -0.246, "structure_is_from": "the Materials Project"}], "energy_above_that_mixture_meV_per_atom": 119, "lower_form_from_a_second_start": {"space_group": "I-4m2", "cell": {"a": 4.266, "c": 11.415}, "sites": [["Ba", "2a", 0, 0, 0], ["Pd", "2c", 0, 0.5, 0.25], ["Cu", "2d", 0, 0.5, 0.75], ["Si", "4e", 0, 0, 0.3477]]}}, "notes_on_the_results": {"notes": ["Started from a learned potential's guess instead, DFT relaxes the crystal into another form, with space group I-4m2 and 20.77 Å³ per atom, which is 9 meV per atom lower, and which the energy above the hull doesn't count.", "Neighbours in that form: Ba has 8 Si at 3.48 Å, 4 Pd at 3.56 Å and 4 Cu at 3.56 Å [2 more Si at 3.97 Å]. Pd has 4 Si at 2.41 Å, 4 Cu at 3.02 Å and 4 Ba at 3.56 Å. Cu has 4 Si at 2.41 Å, 4 Pd at 3.02 Å and 4 Ba at 3.56 Å. Si has 2 Pd at 2.41 Å, 2 Cu at 2.41 Å, 1 Si at 3.48 Å and 4 Ba at 3.48 Å [1 more Ba at 3.97 Å].", "The other values and the later notes are of the crystal, and not of that form.", "No lower state came from starting with parallel spins."]}, "run_times": {"relaxation_and_ground_state": ["The learned potential PET-MAD, first guess at the structure, which DFT may not use (5 atoms): 9 s on 4 vCPUs (AMD EPYC).", "r²SCAN single point, 10 runs (5 atoms): from 7 s (288 k-points, light settings) to 18 s (400 k-points, spin-polarised, light settings) on 4 vCPUs, summing to 2.1 min.", "r²SCAN relaxation, 5 runs (5 atoms): from 8 s (147 k-points, 4 steps) to 34 s (864 k-points, 6 steps) on 4 vCPUs, summing to 1.8 min.", "r²SCAN single point with band energies (5 atoms, 512 k-points, bands at 199 k-points): 14 s on 4 vCPUs (AMD EPYC).", "Together these used 17 vCPU-minutes."]}}